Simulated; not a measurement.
{"formula": "Cu5Si", "space_group": "P4/mmm", "property": "Bader charges", "method": {"name": "r²SCAN, with Bader's analysis of the density", "program": "our DFT code", "known_error": "In our tests on over 100 crystals, our DFT code's and VASP's mean charges of an element differed by 0.01 e in the median, and by about 0.3 e at most, in perchlorates, where our DFT code's match a calculation with all the electrons."}, "notes": ["A Bader charge is not an oxidation state: in a salt it's usually smaller, and in an alloy it also counts how the atoms share the space.", "Our own script averages the atoms' charges, and gives any maximum of the density on a bond between two like atoms of a non-metal or metalloid to those atoms.", "Electrons between the atoms, as in an electride, count as an atom's unless the density has a maximum there."], "caution": "The crystal's structure or ground state is in some doubt; see the notes after the results.", "structure": {"cell": {"a": 2.559, "c": 10.72}, "sites": [["Cu", "1a", 0, 0, 0], ["Cu", "2g", 0, 0, 0.3327], ["Cu", "2h", 0.5, 0.5, 0.1631], ["Si", "1d", 0.5, 0.5, 0.5]], "relaxed_in": "r²SCAN", "starting_structure": "a calculated one from the Alexandria database"}, "values": {"mean_charges_e": {"Cu": 0.0, "Si": -0.01}, "mean_basin_volumes_Å3": {"Cu": 11.4, "Si": 13.0}}, "ground_state": {"method": "r²SCAN", "program": "our DFT code", "energy_above_hull_meV_per_atom": 128, "magnetic_order": "none"}, "notes_on_the_results": {"notes": ["The remaining notes are on the crystal's structure and ground state.", "Another structure of this formula, one from Alexandria in space group P-62m, lies 113 meV per atom below the crystal."]}, "run_times": {"this_property": ["Our DFT code, r²SCAN single point with Bader charges (6 atoms, 1,176 k-points): 15 s on 4 vCPUs (AMD EPYC)."]}}